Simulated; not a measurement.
{"formula": "Sr3AuN", "space_group": "Pm-3m", "property": "orbital make-up of the electronic states", "method": {"name": "r²SCAN+rVV10, with Löwdin's projections of the states", "program": "our DFT code", "known_error": "In our tests on 61 crystals, our DFT code and VASP agreed within 0.05 eV on a centre and 1 point on a share nine times in ten, but another choice of orbitals often changes a share by 10 to 60% of itself, and typically moves a centre by 0.1 eV, or by 0.3 for an early metal's d and 0.7 for a metal's p."}, "notes": ["Our DFT code projects the states on free atoms' orbitals, made orthogonal by Löwdin's method, and our own script averages over energy, so counts and shares are approximate.", "A shell's centre is the mean energy of the middle 80% of its filled states, over all its element's atoms, and its marks are the means around their 10% and 90% points. Its count includes its share of the bonds, so a formally empty shell has one too.", "What a shell has below the lowest energy that is counted, as in the 2s bands of N, O and F, is left out, so its count can be short.", "Energies are from the Fermi level, and states are counted down to −12 eV. A shell may have gaps between its marks, so its centre is a mean and needn't be a level. Weight in a distant band can pull a mark far out, and the centre too.", "Densities of states are of both spins, and are converged to about 5%, except beside narrow peaks and in dips. Those at the Fermi level are averaged over about 0.1 eV, so beside a steep edge they take in its tail.", "The rest of the states lies in shells that aren't named, such as most elements' outer s, or in no orbital, as between the atoms. Most metals' empty p shells aren't projected on, so their neighbours' counts and shares take in part of that weight.", "The empty d shell of Sr is projected on for the shares, and not for the counts.", "The d shell of Sr is wide enough to take in part of the neighbours' states, so its weight at the Fermi level can be too high.", "These states are calculated without spin–orbit coupling, which would split Au 5d."], "values": {"filled_shells": {"Au 5d": {"electrons_per_atom": 9.9, "centre_eV": -4.29, "lower_mark_eV": -4.4, "upper_mark_eV": -4.2}, "N 2p": {"electrons_per_atom": 4.9, "centre_eV": -1.62, "lower_mark_eV": -2.4, "upper_mark_eV": -0.8}}, "states_at_the_fermi_level_per_eV_per_atom": 0.49, "mean_states_per_eV_per_atom_in_ranges_from_the_fermi_level": {"−1.5 to 0 eV": 0.56, "−0.3 to 0 eV": 0.48, "0 to 0.3 eV": 0.6, "0 to 1.5 eV": 0.53}, "shares_at_the_fermi_level_percent": {"Sr 4d": 57, "N 2p": 6, "Au 5d": 1, "the rest": 36}, "states_at_the_fermi_level_per_eV_per_atom_of_its_element": {"Sr 4d": 0.46, "Au 5d": 0.03, "N 2p": 0.15}}, "structure": {"cell": {"a": 5.133}, "sites": [["Sr", "3c", 0, 0.5, 0.5], ["Au", "1a", 0, 0, 0], ["N", "1b", 0.5, 0.5, 0.5]], "relaxed_in": "r²SCAN+rVV10", "starting_structure": "a calculated one from the Alexandria database"}, "ground_state": {"method": "r²SCAN+rVV10", "program": "our DFT code", "energy_above_hull_meV_per_atom": 96, "magnetic_order": "none"}, "notes_on_the_results": {"notes": ["Within 1.5 eV of the Fermi level the density of states, per eV and atom and averaged over about 0.1 eV, is highest (1.17) at +0.75 eV. It stays above half of that from +0.58 to +0.97 eV. Within 1.5 eV of the Fermi level it is lowest (0.034) at the upper end of that range."]}, "run_times": {"this_property": ["Our DFT code, r²SCAN+rVV10 single point with density of states, 2 runs (5 atoms, 7×7×7 k-mesh, 13×13×13 k-mesh for the density of states): 13 to 15 s each on 4 vCPUs.", "Of these, the runs added for the analysis of the shells (methods run: r²SCAN+rVV10) used 60 vCPU-seconds.", "Of these, the runs added for the analysis of the Fermi level (methods run: r²SCAN+rVV10) used 52 vCPU-seconds.", "A calculation may also rest on runs that weren't added for it."]}}